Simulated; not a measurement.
{"formula": "CeBePuN3", "space_group": "P2_1/m", "property": "Bader charges", "method": {"name": "r²SCAN, with Bader's analysis of the density", "program": "our DFT code", "known_error": "In our tests on over 100 crystals, our DFT code's and VASP's mean charges of an element differed by 0.01 e in the median, and by about 0.3 e at most, in perchlorates, where our DFT code's match a calculation with all the electrons."}, "notes": ["Sites are numbered by element in the order of the structure's list, and are given only where an element's atoms differ by 0.05 e or more.", "A Bader charge is not an oxidation state: in a salt it's usually smaller, and in an alloy it also counts how the atoms share the space.", "Our own script averages the atoms' charges, and gives any maximum of the density on a bond between two like atoms of a non-metal or metalloid to those atoms.", "Electrons between the atoms, as in an electride, count as an atom's unless the density has a maximum there.", "The values leave out spin–orbit coupling.", "The remaining notes are on the crystal's structure and ground state.", "r²SCAN leaves the 4f electron of trivalent Ce at the Fermi level, which can make an insulator a metal. A partly filled 4f shell has several states in r²SCAN, and a calculation can end in one that is up to 0.1 eV per atom above the lowest.", "A partly filled 5f shell has several states in r²SCAN, and a calculation can end in one that is up to 0.1 eV per atom above the lowest, with another gap and another ranking of the magnetic orders. In our tests, r²SCAN's volumes for metals with moments on plutonium ran from 6% too small to 10% too large.", "The ground state's moments on plutonium are the spins alone, without the orbital moments that spin–orbit coupling brings. The real moments on plutonium, and their order, may be quite different, and in many such metals they vanish.", "DFT can miss strong correlation in the 5f bands of plutonium, so the real states at the Fermi level may be quite different.", "r²SCAN can give a metal moments that are too large, or that the real one lacks, and can choose the wrong order."], "caution": "The crystal's structure or ground state is in some doubt; see the notes after the results.", "structure": {"cell": {"a": 6.9, "b": 3.32, "c": 7.249, "beta": 99.06}, "sites": [["Ce", "2e", 0.2085, 0.25, 0.1694], ["Be", "2e", 0.595, 0.25, 0.0746], ["Pu", "2e", 0.189, 0.25, 0.6533], ["N", "2e", 0.4965, 0.25, 0.8466], ["N", "2e", 0.8472, 0.25, 0.1186], ["N", "2e", 0.8549, 0.25, 0.5975]], "relaxed_in": "r²SCAN", "starting_structure": "a calculated one from the Alexandria database"}, "values": {"mean_charges_e": {"Ce": 1.93, "Be": 1.69, "Pu": 1.93, "N": -1.85}, "charges_of_unlike_sites_e": {"N1": -2.12, "N2": -1.83, "N3": -1.61}, "mean_basin_volumes_Å3": {"Ce": 17.5, "Be": 1.6, "Pu": 18.1, "N": 15.0}}, "ground_state": {"method": "r²SCAN", "program": "our DFT code", "energy_above_hull_meV_per_atom": 66, "magnetic_order": "ferromagnetic", "kind_of_order_is_decided_in_this_method": false}, "notes_on_the_results": {"notes": ["The remaining notes are on the crystal's structure and ground state.", "The magnetic order is undecided, since the lowest states are too close to rank with confidence."]}, "run_times": {"this_property": ["Our DFT code, r²SCAN single point with Bader charges (12 atoms, 576 k-points, spin-polarised): 3.8 min on 16 vCPUs (Intel Xeon)."]}}